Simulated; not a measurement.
{"formula": "LaBN2", "space_group": "P-1", "property": "Seebeck coefficient against doping and temperature", "of": {"carriers": "holes"}, "method": {"name": "Boltzmann equation at a constant relaxation time, on r²SCAN's bands with spin–orbit coupling", "program": "The DFT code and BoltzTraP2 26.3.1"}, "notes": ["BoltzTraP2 interpolated the bands from 335 k-points that symmetry leaves distinct, and misses further points near the edges by about 1 meV.", "Each mass is that of one parabolic band with as many holes and the same conductivity or Seebeck coefficient.", "The values without an axis are for grains of all orientations side by side. In so low a symmetry the axes are the conductivity's principal ones, which are found anew at each doping and temperature.", "While one sign of carrier conducts, the coefficient depends on how the relaxation time changes with energy, and not on its length. The second set of values has scattering in proportion to the density of states, which in doped crystals missed measurements by more, nearly always falling short, and sometimes had the wrong sign.", "Doping only moves the Fermi level in the static crystal's bands, which is crude at 10²¹ per cm³. Phonon drag and polarons are left out, and whether the crystal can be so doped or so heated isn't calculated.", "The remaining notes are on the crystal's structure and ground state.", "The gap in r²SCAN is typically 20 to 30% too narrow, by our tests."], "caution": "Some of these results are doubtful; see the notes after them.", "structure": {"cell": {"a": 6.613, "b": 6.929, "c": 7.817, "alpha": 105.95, "beta": 90.6, "gamma": 115.89}, "sites": [["La", "2i", 0.0332, 0.2826, 0.0782], ["La", "2i", 0.0394, 0.2852, 0.5627], ["La", "2i", 0.4436, 0.1629, 0.7979], ["B", "2i", 0.2342, 0.0809, 0.2744], ["B", "2i", 0.3984, 0.7095, 0.8269], ["B", "2i", 0.3987, 0.7215, 0.5143], ["N", "2i", 0.0125, 0.0169, 0.7516], ["N", "2i", 0.2625, 0.5909, 0.3402], ["N", "2i", 0.2665, 0.5548, 0.9212], ["N", "2i", 0.2723, 0.7149, 0.6709], ["N", "2i", 0.3535, 0.1401, 0.4559], ["N", "2i", 0.356, 0.1314, 0.1218]], "relaxed_in": "r²SCAN", "starting_structure": "a measured one from the Crystallography Open Database"}, "values": {"net_doping_per_cm3": [1e+18, 1e+19, 1e+20, 1e+21], "seebeck_coefficient_microvolt_per_K": {"300 K": [624, 427, 239, 91], "600 K": [725, 527, 331, 147], "900 K": [778, 579, 382, 190]}, "seebeck_coefficient_with_scattering_by_density_of_states_microvolt_per_K": {"300 K": [541, 344, 156, 20], "600 K": [647, 448, 253, 76], "900 K": [709, 510, 313, 125]}, "seebeck_coefficient_by_axis_microvolt_per_K": {"best conducting": {"300 K": [625, 428, 239, 89], "600 K": [722, 524, 327, 141], "900 K": [773, 575, 377, 185]}, "second": {"300 K": [625, 428, 238, 84], "600 K": [719, 521, 324, 138], "900 K": [769, 570, 373, 184]}, "third": {"300 K": [620, 423, 238, 104], "600 K": [740, 542, 347, 168], "900 K": [796, 598, 400, 205]}}, "conductivity_over_relaxation_time_1e18_per_ohm_m_s": {"300 K": [0.015, 0.15, 1.5, 11], "600 K": [0.0097, 0.097, 0.94, 7.6], "900 K": [0.0066, 0.066, 0.65, 5.6]}, "conductivity_over_relaxation_time_by_axis_1e18_per_ohm_m_s": {"best conducting": {"300 K": [0.023, 0.23, 2.2, 16], "600 K": [0.014, 0.14, 1.4, 11], "900 K": [0.0095, 0.095, 0.93, 8.0]}, "second": {"300 K": [0.013, 0.13, 1.3, 8.8], "600 K": [0.0082, 0.081, 0.79, 6.2], "900 K": [0.0053, 0.053, 0.52, 4.4]}, "third": {"300 K": [0.01, 0.1, 0.93, 7.0], "600 K": [0.0067, 0.066, 0.65, 5.5], "900 K": [0.0049, 0.049, 0.48, 4.3]}}, "fermi_level_below_the_valence_band_top_eV": {"300 K": [-0.12, -0.06, 0.0, 0.1], "600 K": [-0.32, -0.2, -0.08, 0.06], "900 K": [-0.54, -0.36, -0.18, 0.01]}, "conductivity_mass_in_electron_masses": {"300 K": [1.8, 1.9, 1.9, 2.6], "600 K": [2.9, 2.9, 3.0, 3.7], "900 K": [4.3, 4.3, 4.4, 5.0]}, "seebeck_mass_in_electron_masses": {"300 K": [2.7, 2.8, 2.9, 3.2], "600 K": [3.0, 3.0, 3.0, 3.0], "900 K": [3.0, 3.0, 3.0, 2.9]}, "highest_power_factor_over_relaxation_time_1e10_W_per_m_K2_s": {"300 K": 11, "600 K": 17, "900 K": 20}, "doping_at_that_power_factor_per_cm3": {"300 K": 4e+20, "600 K": 6e+20, "900 K": 1e+21}, "seebeck_coefficient_at_that_power_factor_microvolt_per_K": {"300 K": 140, "600 K": 182, "900 K": 190}, "gap_of_these_bands_eV": 2.47}, "ground_state": {"method": "r²SCAN", "program": "dft", "energy_above_hull_meV_per_atom": 0, "magnetic_order": "none"}, "notes_on_the_results": {"notes": ["The bands have a gap of 2.47 eV, against a gap of 2.47 eV without spin–orbit coupling. r²SCAN puts empty f bands too low and filled ones too high, so these results would be unreliable if the narrow f bands of La lay near a band edge, which this calculation doesn't tell.", "Within 0.3 eV of their top, the valence bands have maxima at a point near k = (−0.42, 0.1, 0.42) (2 valleys), at Γ (one valley, 0.07 eV lower), at a point near k = (0.27, −0.32, 0.02) (2 valleys, 0.19 eV lower) and at the zone-boundary point k = (0.5, 0, −0.5) (one valley, 0.20 eV lower). Here k is in the reciprocal axes of the conventional cell. Valleys with a barrier of under 15 meV between them count as one.", "The highest power factor is sought among the dopings of 10¹⁷ to 10²¹ per cm³ that give the coefficient the carriers' own sign, and leave the Fermi level within 0.5 eV of the gap. At 900 K it is still rising at one of those limits.", "The remaining notes are on the crystal's structure and ground state.", "An estimate puts this formula's other structure higher. It rests on a stored DFT result in the DFT code's r²SCAN+rVV10, shifted by a fit to the scale of the DFT code's r²SCAN. Only the shift depends on a structure that a learned potential relaxed."], "on_the_method": {"known_error": "In our only tests with gaps over 1 eV in r²SCAN, on three oxides and TiCoSb, whose gaps reach 2.2 eV, it fell short of all 14 measured coefficients, typically by a third."}}, "run_times": {"this_property": ["r²SCAN+SOC single point with band energies, 3 runs (24 atoms, 48 k-points): from 74 s (bands at 74 k-points) to 1.9 min (bands at 151 k-points) on 16 vCPUs (AMD EPYC), summing to 5.0 min.", "BoltzTraP2, band interpolation and Boltzmann transport (24 atoms, 17 bands, 335 irreducible k-points): 4 s on 4 vCPUs (AMD EPYC).", "BoltzTraP2, band interpolation and search for valleys (24 atoms, 17 bands, 335 irreducible k-points): 3 s on 4 vCPUs (AMD EPYC).", "Together these used 80 vCPU-minutes."]}}